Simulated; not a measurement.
{"formula": "Na2S2O7", "space_group": "P-1", "property": "Seebeck coefficient against doping and temperature", "of": {"carriers": "electrons"}, "method": {"name": "Boltzmann equation at a constant relaxation time, on r²SCAN's bands with spin–orbit coupling", "program": "The DFT code and BoltzTraP2 26.3.1", "known_error": "In our only tests with gaps over 1 eV in r²SCAN, on three oxides and TiCoSb, whose gaps reach 2.2 eV, it fell short of all 14 measured coefficients, typically by a third."}, "notes": ["BoltzTraP2 interpolated the bands from 156 k-points that symmetry leaves distinct, and misses further points near the edges by about 1 meV.", "Each mass is that of one parabolic band with as many electrons and the same conductivity or Seebeck coefficient.", "The values without an axis are for grains of all orientations side by side. In so low a symmetry the axes are the conductivity's principal ones, which are found anew at each doping and temperature.", "While one sign of carrier conducts, the coefficient depends on how the relaxation time changes with energy, and not on its length. The second set of values has scattering in proportion to the density of states, which in doped crystals missed measurements by more, nearly always falling short, and sometimes had the wrong sign.", "The highest power factor is sought among the dopings of 10¹⁷ to 10²¹ per cm³ that give the coefficient the carriers' own sign, and leave the Fermi level within 0.5 eV of the gap.", "Doping only moves the Fermi level in the static crystal's bands, which is crude at 10²¹ per cm³. Phonon drag and polarons are left out, and whether the crystal can be so doped or so heated isn't calculated.", "The remaining notes are on the crystal's structure and ground state.", "The gap in r²SCAN is typically 20 to 30% too narrow, by our tests."], "caution": "Some of these results are doubtful; see the notes after them.", "structure": {"cell": {"a": 6.751, "b": 6.818, "c": 6.861, "alpha": 83.57, "beta": 62.97, "gamma": 83.66}, "sites": [["Na", "2i", 0.1184, 0.1655, 0.255], ["Na", "2i", 0.2712, 0.3616, 0.6749], ["S", "2i", 0.2336, 0.6596, 0.2501], ["S", "2i", 0.3581, 0.8587, 0.8134], ["O", "2i", 0.0845, 0.8291, 0.35], ["O", "2i", 0.1161, 0.5101, 0.2172], ["O", "2i", 0.2061, 0.74, 0.7912], ["O", "2i", 0.2645, 0.0526, 0.8917], ["O", "2i", 0.3777, 0.5842, 0.3492], ["O", "2i", 0.4159, 0.739, 0.0096], ["O", "2i", 0.4183, 0.1437, 0.3639]], "relaxed_in": "r²SCAN", "starting_structure": "a measured one from the Crystallography Open Database"}, "values": {"net_doping_per_cm3": [1e+18, 1e+19, 1e+20, 1e+21], "seebeck_coefficient_microvolt_per_K": {"300 K": [-422, -230, -78, null], "600 K": [-512, -316, -138, null], "900 K": [-566, -369, -182, null]}, "seebeck_coefficient_with_scattering_by_density_of_states_microvolt_per_K": {"300 K": [-372, -186, -51, null], "600 K": [-463, -268, -99, null], "900 K": [-515, -319, -137, null]}, "seebeck_coefficient_by_axis_microvolt_per_K": {"best conducting": {"300 K": [-422, -230, -78, null], "600 K": [-513, -317, -139, null], "900 K": [-568, -371, -185, null]}, "second": {"300 K": [-422, -230, -78, null], "600 K": [-512, -316, -138, null], "900 K": [-565, -368, -181, null]}, "third": {"300 K": [-422, -229, -77, null], "600 K": [-511, -315, -137, null], "900 K": [-564, -367, -180, null]}}, "conductivity_over_relaxation_time_1e18_per_ohm_m_s": {"300 K": [0.049, 0.48, 4.7, null], "600 K": [0.047, 0.47, 4.6, null], "900 K": [0.046, 0.46, 4.5, null]}, "conductivity_over_relaxation_time_by_axis_1e18_per_ohm_m_s": {"best conducting": {"300 K": [0.057, 0.57, 5.5, null], "600 K": [0.055, 0.55, 5.4, null], "900 K": [0.054, 0.54, 5.3, null]}, "second": {"300 K": [0.046, 0.46, 4.4, null], "600 K": [0.045, 0.44, 4.3, null], "900 K": [0.043, 0.43, 4.2, null]}, "third": {"300 K": [0.043, 0.43, 4.1, null], "600 K": [0.042, 0.42, 4.0, null], "900 K": [0.04, 0.4, 3.9, null]}}, "fermi_level_above_the_conduction_band_bottom_eV": {"300 K": [-0.06, 0.01, 0.13, null], "600 K": [-0.18, -0.05, 0.11, null], "900 K": [-0.32, -0.13, 0.08, null]}, "conductivity_mass_in_electron_masses": {"300 K": [0.58, 0.58, 0.6, null], "600 K": [0.6, 0.6, 0.62, null], "900 K": [0.62, 0.62, 0.63, null]}, "seebeck_mass_in_electron_masses": {"300 K": [0.57, 0.57, 0.58, null], "600 K": [0.58, 0.58, 0.59, null], "900 K": [0.58, 0.59, 0.59, null]}, "highest_power_factor_over_relaxation_time_1e10_W_per_m_K2_s": {"300 K": 3.2, "600 K": 8.7, "900 K": 16}, "doping_at_that_power_factor_per_cm3": {"300 K": 4e+19, "600 K": 1e+20, "900 K": 2e+20}, "seebeck_coefficient_at_that_power_factor_microvolt_per_K": {"300 K": -131, "600 K": -131, "900 K": -134}, "gap_of_these_bands_eV": 6.16}, "ground_state": {"method": "r²SCAN", "program": "dft", "energy_above_hull_meV_per_atom": 0, "magnetic_order": "none"}, "notes_on_the_results": {"notes": ["The bands have a gap of 6.16 eV, against a gap of 6.15 eV without spin–orbit coupling.", "Within 0.3 eV of their bottom, the conduction bands have minima at Γ (one valley).", "A null Seebeck coefficient at one doping is where the Fermi level would lie over 0.5 eV beyond the gap, which wasn't calculated."]}, "run_times": {"this_property": ["r²SCAN+SOC single point with band energies, 3 runs (22 atoms, 36 k-points): from 13 s (bands at 7 k-points) to 46 s (bands at 103 k-points) on 16 vCPUs (AMD EPYC), summing to 96 s.", "BoltzTraP2, band interpolation and Boltzmann transport (22 atoms, 11 bands, 156 irreducible k-points): 7 s on 4 vCPUs (Intel Xeon).", "BoltzTraP2, band interpolation and search for valleys (22 atoms, 11 bands, 156 irreducible k-points): 3 s on 4 vCPUs (Intel Xeon).", "Together these used 26 vCPU-minutes."]}}